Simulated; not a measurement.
{"formula": "ScHfRuRh", "space_group": "F-43m", "property": "relaxed structure and formation energy", "method": {"name": "r²SCAN", "program": "dft", "known_error": "On alloys and other crystals with few anions or none in our tests, it missed measured formation enthalpies by 0.05 eV per atom and volumes by 1.5% on average. Its competing phases and elements may have used any of our builds. Put on one zero, their energies agreed within 0.13 meV per atom in nine of ten, but about one magnetic run in fifty ended in another state."}, "notes": ["A learned potential took the relaxation's first steps, and DFT finished it. No distortion of lower symmetry was looked for, except any that an order of spins or orbitals brings, so the crystal may be unstable against one.", "The values with spin–orbit coupling rest on a further run, with no atom moved. All the others leave it out.", "The hull is built from a list of measured and predicted phases of these elements, in the same method. Most of those were relaxed by a learned potential and then loosely by DFT, which in a few left the potential's cell as it was.", "In our tests the cohesive energies of 22 transition metals missed by 0.4 eV per atom on average, and a compound carries its elements' errors in proportion.", "The states at the Fermi level are averaged over about 0.1 eV.", "The formation energy is relative to hcp Sc (ferromagnetic in r²SCAN, unlike the real metal; the moments lower that metal by about 40 meV per Sc atom), hcp Hf, hcp Ru and fcc Rh.", "Our list of phases has no other structure of this formula, so none was compared."], "structure": {"cell": {"a": 6.438}, "sites": [["Sc", "4a", 0, 0, 0], ["Hf", "4b", 0.5, 0.5, 0.5], ["Ru", "4c", 0.25, 0.25, 0.25], ["Rh", "4d", 0.75, 0.75, 0.75]], "relaxed_in": "r²SCAN", "before_relaxation": {"source": "a calculated one from the Alexandria database", "space_group": "F-43m", "cell": {"a": 6.471}, "sites": [["Sc", "4a", 0, 0, 0], ["Hf", "4b", 0.5, 0.5, 0.5], ["Ru", "4c", 0.25, 0.25, 0.25], ["Rh", "4d", 0.75, 0.75, 0.75]]}}, "values": {"formation_energy_eV_per_atom": -0.926, "energy_above_hull_meV_per_atom": 43, "cohesive_energy_eV_per_atom": 6.46, "band_gap_eV": 0.0, "states_at_fermi_level_per_eV_per_atom": 0.26, "unenhanced_sommerfeld_coefficient_mJ_per_K2_per_mol_of_atoms": 0.62, "density_g_per_cm3": 10.64, "volume_Å3_per_atom": 16.68, "magnetic_order": "none", "formation_energy_with_spin_orbit_eV_per_atom": -0.929, "band_gap_with_spin_orbit_eV": 0.0, "states_at_fermi_level_with_spin_orbit_per_eV_per_atom": 0.26, "dimensions_of_bonding": 3, "is_polar": false, "nearest_neighbours_Å": {"Hf–Ru": 2.79, "Sc–Rh": 2.79, "Sc–Ru": 2.79}, "neighbours": {"Sc": "4 Ru at 2.79 Å, 4 Rh at 2.79 Å and 6 Hf at 3.22 Å", "Hf": "4 Ru at 2.79 Å, 4 Rh at 2.79 Å and 6 Sc at 3.22 Å", "Ru": "4 Sc at 2.79 Å, 4 Hf at 2.79 Å and 6 Rh at 3.22 Å", "Rh": "4 Sc at 2.79 Å, 4 Hf at 2.79 Å and 6 Ru at 3.22 Å"}, "lowest_mixture_of_other_formulas": [{"formula": "HfRu", "space_group": "Pm-3m", "share_of_atoms": 0.5, "formation_energy_eV_per_atom": -0.864, "structure_is_from": "the Materials Project"}, {"formula": "ScRh", "space_group": "Pm-3m", "share_of_atoms": 0.5, "formation_energy_eV_per_atom": -1.075, "structure_is_from": "the Materials Project"}], "energy_above_that_mixture_meV_per_atom": 43}, "notes_on_the_results": {"notes": ["No lower state came from starting with parallel spins.", "Its electrons could fill whole bands, but these overlap the next by at least 0.72 eV."]}, "run_times": {"relaxation_and_ground_state": ["The learned potential PET-MAD, first guess at the structure, which DFT may not use (4 atoms): 12 s on 4 vCPUs (AMD EPYC).", "r²SCAN single point, 4 runs (4 atoms): from 4 s (5×5×5 k-mesh, spin-polarised) to 16 s (8×8×8 k-mesh, spin-polarised, light settings) on 4 vCPUs, summing to 42 s.", "r²SCAN relaxation, 2 runs (4 atoms, 4 steps): 13 s (8×8×8 k-mesh) and 35 s (15×15×15 k-mesh) on 4 vCPUs (Intel Xeon).", "r²SCAN single point with band energies, 4 runs (4 atoms, 9×9×9 k-mesh): from 10 s (bands at 12 k-points) to 20 s (bands at 132 k-points) on 4 vCPUs, summing to 52 s.", "r²SCAN single point with density of states (4 atoms, 13×13×13 k-mesh): 22 s on 4 vCPUs (Intel Xeon).", "r²SCAN+SOC single point with density of states (4 atoms, 13×13×13 k-mesh): 12 s on 16 vCPUs (Intel Xeon).", "Together these used 15 vCPU-minutes."]}}